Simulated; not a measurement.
{"formula": "Cs2KPu3O12", "space_group": "R-3m", "property": "relaxed structure and formation energy", "method": {"name": "r²SCAN", "program": "dft", "known_error": "On compounds of Pa to Cm in our tests, with or without rVV10, it missed over 50 measured formation enthalpies by 0.07 to 0.08 eV per atom and 147 volumes by 2.2% on average."}, "notes": ["A learned potential took the relaxation's first steps, and DFT finished it. No distortion of lower symmetry was looked for, except any that an order of spins or orbitals brings, so the crystal may be unstable against one.", "The values with spin–orbit coupling rest on a further run, with no atom moved and the spins started along c. All the others leave it out. With Pa to Cm we haven't tested the coupling's effect on the formation energy against measurement, and it can differ much between functionals and between programs.", "The hull is built from a list of measured and predicted phases of these elements, in the same method. Most of those were relaxed by a learned potential and then loosely by DFT, which in a few left the potential's cell as it was.", "In our tests the cohesive energies of Th to Cm missed by up to 1 eV per atom.", "The density takes Pu's mass number as 244.", "A label such as O1 counts that element's sites, in the structure's order.", "The formation energy is relative to bcc Cs, bcc K, distorted δ-Pu (not its usual form, antiferromagnetic in r²SCAN, unlike the real metal) and O₂ molecules.", "Our list of phases has no other structure of this formula, so none was compared.", "A partly filled 5f shell has several states in r²SCAN, and a calculation can end in one that is up to 0.1 eV per atom above the lowest, with another gap and another ranking of the magnetic orders.", "The moments on plutonium are the spins alone, without the orbital moment, which opposes the spin and is usually as large or larger. The real moments on plutonium, and their order, may be quite different, or they may vanish.", "Plutonium has no stable isotope, so this crystal is radioactive.", "With spin–orbit coupling a gap in r²SCAN is usually too narrow, so it needn't be nearer the real one than the gap without.", "r²SCAN can choose the wrong magnetic order, or give one to a crystal that really has none."], "caution": "Some of these results are doubtful; see the notes after them.", "values": {"formation_energy_eV_per_atom": -2.396, "energy_above_hull_meV_per_atom": 23, "cohesive_energy_eV_per_atom": 4.95, "band_gap_eV": 1.17, "gap_is_direct": false, "least_direct_gap_eV": 1.22, "density_g_per_cm3": 6.13, "volume_Å3_per_atom": 18.5, "magnetic_order": "ferrimagnetic", "kind_of_order_is_decided_in_this_method": false, "net_moment_μB_per_formula_unit": 1.0, "formation_energy_with_spin_orbit_eV_per_atom": -2.484, "band_gap_with_spin_orbit_eV": 0.87, "dimensions_of_bonding": 3, "is_polar": false, "nearest_neighbours_Å": {"Pu–O": 1.8, "K–O": 2.89, "Cs–O": 3.08}, "neighbours": {"Cs": "9 O (3 at 3.08, 3 at 3.28 and 3 at 3.61 Å) [6 more O at 4.00 Å]", "K": "12 O (6 at 2.89 and 6 at 3.24 Å)", "Pu": "6 O (2 at 1.80 and 4 at 2.11 Å, the nearest two 180° apart) [PuO₆ octahedron, uneven bonds]", "O1": "2 Pu at 2.11 Å (143° apart), 1 K at 3.24 Å and 2 Cs at 3.28 and 3.61 Å", "O2": "1 Pu at 1.80 Å, 1 K at 2.89 Å and 1 Cs at 3.08 Å"}, "shortest_distances_of_other_pairs_Å": {"K–Pu": 3.8, "Cs–Cs": 3.85, "Pu–Pu": 3.99}, "lowest_mixture_of_other_formulas": [{"formula": "CsPuO4", "space_group": "P2_1/c", "share_of_atoms": 0.667, "formation_energy_eV_per_atom": -2.418, "structure_is_by_analogy": true}, {"formula": "K2Pu2O7", "space_group": "P-1", "share_of_atoms": 0.306, "formation_energy_eV_per_atom": -2.639, "structure_is_by_analogy": true}, {"formula": "O2", "space_group": "C2/m", "share_of_atoms": 0.028, "formation_energy_eV_per_atom": -0.028, "structure_is_from": "the Materials Project"}], "energy_above_that_mixture_meV_per_atom": 23}, "structure": {"cell": {"a": 7.978, "c": 18.128}, "sites": [["Cs", "6c", 0, 0, 0.3937], ["K", "3a", 0, 0, 0], ["Pu", "9d", 0.5, 0, 0.5], ["O", "18h", 0.1273, 0.8727, 0.1504], ["O", "18h", 0.1447, 0.8553, 0.7357]], "relaxed_in": "r²SCAN", "before_relaxation": {"source": "a calculated one from the Alexandria database", "space_group": "R-3m", "cell": {"a": 8.055, "c": 18.667}, "sites": [["Cs", "6c", 0, 0, 0.3901], ["K", "3a", 0, 0, 0], ["Pu", "9d", 0.5, 0, 0.5], ["O", "18h", 0.1266, 0.8734, 0.1542], ["O", "18h", 0.1492, 0.8508, 0.7358]]}}, "notes_on_the_results": {"notes": ["Through its 6 O, Pu shares corners with 4 Pu (Pu–O–Pu 143°). That count leaves out Cs and K.", "The magnetic order is undecided, since the lowest states are too close to rank with confidence.", "The band gap runs from the top of the valence bands at the zone-boundary point k = (0, 0, 1.5) in the minority spin to the bottom of the conduction bands at Γ in the other. The least direct gap within one spin lies at the zone-boundary point k = (0, 0, 1.5). r²SCAN puts the filled 5f levels of plutonium too high and the empty ones too low, so the real gap may be much wider than r²SCAN's, as it was by 1.5 to 2 eV in our tests of three dioxides. Here k is in the reciprocal axes of the conventional cell."]}, "run_times": {"relaxation_and_ground_state": ["The learned potential PET-OMat, first guess at the structure, which DFT may not use (18 atoms): 15 s on 4 vCPUs (AMD EPYC).", "r²SCAN single point, 6 runs: from 6 s (18 atoms, 3×3×3 k-mesh, light settings) to 22 s (36 atoms, 16 k-points, spin-polarised, light settings) on 4 vCPUs (AMD EPYC), summing to 99 s.", "r²SCAN single point, 13 runs (spin-polarised): from 18 s (18 atoms, 3×3×3 k-mesh) to 2.1 min (36 atoms, 16 k-points, light settings) on 16 vCPUs (Intel Xeon), summing to 10 min.", "r²SCAN relaxation (18 atoms, 3×3×3 k-mesh, spin-polarised, 8 steps): 48 s on 16 vCPUs (Intel Xeon).", "r²SCAN single point with band energies, 3 runs (18 atoms, spin-polarised): from 20 s (3×3×3 k-mesh, bands at 12 k-points) to 66 s (128 k-points, bands at 86 k-points) on 16 vCPUs (Intel Xeon), summing to 2.2 min.", "r²SCAN+SOC single point with band energies, 2 runs (18 atoms, 3×3×3 k-mesh): 2.1 min (bands at 12 k-points) and 6.3 min (with a search for the band edges over many further k-points) on 16 vCPUs (Intel Xeon).", "Together these used 5.9 vCPU-hours."]}}